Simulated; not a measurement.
{"formula": "MoO2", "space_group": "R3m", "property": "effective masses", "method": {"name": "r²SCAN+U+rVV10 without spin–orbit coupling or phonons, as the bare bands' conductivity masses, averaged over each edge's carriers at 300 K", "program": "The DFT code and BoltzTraP2 26.3.1", "known_error": "We have no test on the edges of a gap that may lie between d levels, whose masses depend strongly on the functional and the U."}, "notes": ["A carrier's mass is the harmonic mean over directions.", "The distance to the next band is the least at one k-point, among the states within 0.1 eV of the edge.", "Values are capped at 50 mₑ. A heavier mass is only rough, and the interpolation's noise can make it far too light.", "Coordinates of k are in the reciprocal axes of the conventional cell.", "The remaining notes are on the crystal's structure and ground state.", "In our tests on oxides, the gap in r²SCAN with a U missed measured ones by 0.5 eV on average, and was about as often too wide as too narrow."], "caution": "Some of these results are doubtful; see the notes after them.", "structure": {"cell": {"a": 2.807, "c": 14.768}, "sites": [["Mo", "3a", 0, 0, 0], ["O", "3a", 0, 0, 0.2512], ["O", "3a", 0, 0, 0.4155]], "relaxed_in": "r²SCAN+U+rVV10 (U = 2.7 eV on Mo)", "starting_structure": "a calculated one from the Open Quantum Materials Database"}, "values": {"electron_mass_mₑ": 0.59, "electron_masses_by_direction_mₑ": {"in the ab plane": 0.39, "along c": "over 50"}, "electron_density_of_states_mass_mₑ": 3.6, "effective_density_of_conduction_states_at_300_K_per_cm3": 1.7e+20, "conduction_bottom_at": "near k = (0.33, 0.33, 0.1)", "distance_to_the_next_conduction_band_eV": 3.12, "hole_mass_mₑ": 0.56, "hole_masses_by_direction_mₑ": {"in the ab plane": 0.42, "along c": 1.7}, "hole_density_of_states_mass_mₑ": 0.65, "effective_density_of_valence_states_at_300_K_per_cm3": 1.3e+19, "valence_top_at": "zone-boundary point k = (0, 0, 1.5)", "distance_to_the_next_valence_band_eV": "over 3"}, "ground_state": {"method": "r²SCAN+U+rVV10", "program": "dft", "energy_above_hull_meV_per_atom": 299, "magnetic_order": "none"}, "notes_on_the_results": {"notes": ["Electrons, whose edge lies at a point near k = (0.33, 0.33, 0.1): 0.39 mₑ in the ab plane and 1400 along c, with a harmonic mean of 0.59. Their density-of-states mass, with all bands and valleys, is 3.55 mₑ. At the edge's own wavevector, the next band lies 3.29 eV higher. Among the states within 0.1 eV of the edge, that vertical distance falls to about 3.12 eV.", "Holes, whose edge lies at the zone-boundary point k = (0, 0, 1.5): 0.42 mₑ in the ab plane and 1.72 along c, with a harmonic mean of 0.56. Their density-of-states mass, with all bands and valleys, is 0.65 mₑ. At the edge's own wavevector, the next band lies 4.34 eV lower. Among the states within 0.1 eV of the edge, that vertical distance falls to about 3.85 eV.", "The gap of these bands, 0.53 eV, is well under HSE06's with spin–orbit coupling, 1.10, so their edges may be other states than the real ones, or have other shapes.", "The remaining notes are on the crystal's structure and ground state.", "The crystal lies 299 meV per atom above another structure of this formula, one from the Materials Project in space group P4_2/mnm."]}, "run_times": {"this_property": ["r²SCAN+U+rVV10 single point with band energies, 6 runs (3 atoms, 1,323 k-points): from 3 s (bands at 1 k-point) to 5 s (bands at 320 k-points) on 4 vCPUs (AMD EPYC), summing to 26 s.", "BoltzTraP2, band interpolation and Boltzmann transport (3 atoms, 2 bands, 616 irreducible k-points): 14 s on 4 vCPUs (AMD EPYC).", "Together these used 2.7 vCPU-minutes."]}}